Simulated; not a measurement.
{"formula": "Y5Pt2In4", "space_group": "Pbam", "property": "Bader charges", "method": {"name": "r²SCAN, with Bader's analysis of the density", "program": "our DFT code", "known_error": "In our tests on over 100 crystals, our DFT code's and VASP's mean charges of an element differed by 0.01 e in the median, and by about 0.3 e at most, in perchlorates, where our DFT code's match a calculation with all the electrons."}, "notes": ["Sites are numbered by element in the order of the structure's list, and are given only where an element's atoms differ by 0.05 e or more.", "A Bader charge is not an oxidation state: in a salt it's usually smaller, and in an alloy it also counts how the atoms share the space.", "Our own script averages the atoms' charges, and gives any maximum of the density on a bond between two like atoms of a non-metal or metalloid to those atoms.", "Electrons between the atoms, as in an electride, count as an atom's unless the density has a maximum there.", "The values leave out spin–orbit coupling."], "structure": {"cell": {"a": 8.072, "b": 18.184, "c": 3.658}, "sites": [["Y", "2a", 0, 0, 0], ["Y", "4g", 0.1149, 0.4155, 0], ["Y", "4g", 0.2418, 0.2209, 0], ["Pt", "4h", 0.0236, 0.3039, 0.5], ["In", "4h", 0.0762, 0.851, 0.5], ["In", "4h", 0.2105, 0.5681, 0.5]], "relaxed_in": "r²SCAN", "starting_structure": "a calculated one from the Materials Cloud three-dimensional crystals database, as copied in the data set Massive Atomic Diversity"}, "values": {"mean_charges_e": {"Y": 1.58, "Pt": -1.97, "In": -0.99}, "charges_of_unlike_sites_e": {"Y1": 1.42, "Y2": 1.54, "Y3": 1.71, "In1": -0.83, "In2": -1.15}, "mean_basin_volumes_Å3": {"Y": 16.8, "Pt": 28.9, "In": 31.7}}, "ground_state": {"method": "r²SCAN", "program": "our DFT code", "energy_above_hull_meV_per_atom": 0, "magnetic_order": "none"}, "run_times": {"this_property": ["Our DFT code, r²SCAN single point with Bader charges (22 atoms, 180 k-points): 23 s on 16 vCPUs (AMD EPYC)."]}}